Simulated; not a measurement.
{"formula": "Sc6In2C", "space_group": "Fm-3m", "property": "electric field gradients and quadrupole couplings", "method": {"name": "r²SCAN", "program": "dft", "known_error": "In our tests on 74 crystals, none a known magnet or with a U, 83 quadrupole couplings lay typically 10% from the measured ones, but small ones can be far off, and in four salts with nearly degenerate d orbitals Fe's Mössbauer splittings were mostly 1.6 to 3 times too large."}, "notes": ["The gradients are for atoms at rest. Vzz is the tensor's principal value of largest size. A coupling is the size of eQVzz/h, for the isotope's tabulated quadrupole moment Q (Stone, IAEA, INDC(NDS)-0833, 2021).", "Spin–orbit coupling is left out, which can move the gradients at and beside In. In our tests it moved some heavy elements' by next to nothing, and Bi's in Bi₂Se₃ by over half.", "The gradients are those of the magnetic state, whose order, uneven filling of the orbitals or slight distortion can give a site a gradient or an asymmetry that the structure's symmetry forbids. Where it makes a site's atoms differ, the largest is given. An NQR line leaves out the hyperfine field of that order, which would split it."], "caution": "The crystal's structure or ground state is in some doubt; see the notes after the results.", "values": {"sites": {"Sc": {"Vzz_1e21_V_per_m2": -5.54, "asymmetry": 0.0, "Vzz_axis": "along ⟨100⟩ (towards a neighbouring C)", "isotope": "45Sc", "quadrupole_coupling_size_MHz": 29.5, "highest_NQR_line_MHz": 6.31}, "In": {"Vzz_1e21_V_per_m2": 0.0}, "C": {"Vzz_1e21_V_per_m2": 0.0}}}, "structure": {"cell": {"a": 9.085}, "sites": [["Sc", "24e", 0.2448, 0, 0], ["In", "8c", 0.25, 0.25, 0.25], ["C", "4a", 0, 0, 0]], "relaxed_in": "r²SCAN", "starting_structure": "a calculated one from the Alexandria database"}, "ground_state": {"method": "r²SCAN", "program": "dft", "energy_above_hull_meV_per_atom": 13, "magnetic_order": "ferromagnetic"}, "notes_on_the_results": {"notes": ["Among the atoms of Sc, Vzz lies along 3 different directions.", "The remaining notes are on the crystal's structure and ground state.", "DFT often gives a metal weak moments that the real one lacks, so this one's may not be real."]}, "run_times": {"this_property": ["r²SCAN single point with electric field gradients (9 atoms, 13×13×13 k-mesh, spin-polarised): 23 s on 16 vCPUs (AMD EPYC).", "r²SCAN single point with electric field gradients (9 atoms, 1,024 k-points, spin-polarised): 29 s on 4 vCPUs (AMD EPYC).", "Together these used 8.1 vCPU-minutes."]}}